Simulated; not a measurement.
{"fragment": "MoF5", "formula": "MoF5", "covered_by": "CH3*, 8 in the cell, or 7.1 a nm²", "face": "Mo(110)", "about": "Part of a network of reactions for the thermal atomic layer deposition of Mo on itself. The slab was cut from the crystal at rev-vdW-DF2's lattice (a = 3.149 Å), and is 6.7 Å thick, with its lowest 50% of atoms held. In rev-vdW-DF2's tests of this slab with Cl, CO and an adatom, a finer k-mesh than the energies' moved an energy of adsorption by up to 0.03 eV (1.5%), a wider cell (where the site was the same) by 0.02 eV (0.8%), and more held layers by 0.02 eV (0.9%), where the percentages are of those energies' mean size. ", "method": "Plane-wave PAW DFT in our DFT code. rev-vdW-DF2 made the structures and vibrations, from starts that learned potentials proposed, and r²SCAN+rVV10, optB88-vdW and RPBE are single points on those structures. optB88-vdW is close kin to rev-vdW-DF2, so their agreement shows little. RPBE has no dispersion, so it binds large fragments too weakly, to the slab and to each other. A star marks what is adsorbed. Energies are electronic, with no zero-point energy unless they say so. PET-MAD ran with D3 dispersion. The slab is Mo64, with its lowest 32 atoms held, in a cell of 1.12 nm² by 25 Å, with a dipole correction. Its k-mesh is 2×2 shifted for structures and 3×3 for energies, which are extrapolated from a Gaussian smearing of 0.2 eV. Each energy had a search for lower electronic states. rev-vdW-DF2's also tested for a magnet, and the other methods have spin only where it found one. In a bond or a structure the slab's atoms are marked (s) and the layer's (l), and z is from the slab's highest atom under the layer alone. Atoms count as bonded within 1.22 times the sum of their covalent radii plus 0.1 Å, and hollows of different stacking aren't told apart. Wavenumbers are with the slab held still, so by the reduced mass the stretch of a bond to one of its atoms is too low, by up to about half where that atom is much the lighter. The layer is held still too, so the stretch of a heavy atom's bond to one of its light atoms can be several times too low. The layer's copies are spectators, and whatever the equation names is added to them. Every structure has that same count, which stay whole on the slab but are arranged anew, and its energy is taken against the layer alone, as its own search arranged it, which needn't be the lowest way. What is added can squeeze the spectators into the rest of a small cell, which can cost more than on a wide face at this coverage. Only a metal atom that is added, bare or in a complex, may bond to spectators, and not if one of its ligands is their like. Any other bond to one counts as another species, and so as another step. Whether such a layer would form, or last at a process's temperature, isn't tested here.", "the_layer_alone_in_rev-vdW-DF2": {"copies_by_their_bonds": {"C to 2 Mo; H to 1 Mo": 3, "C to 3 Mo": 3, "C to 2 Mo": 2}}, "known_errors": ["Against 9 binding energies of H, O and small molecules on Ru, Rh and Ir, derived from measurements, the mean absolute error was 0.33 eV (29% of the mean size) in rev-vdW-DF2, 0.49 (43%) in r²SCAN+rVV10, 0.33 (29%) in optB88-vdW and 0.29 (25%) in RPBE. In rev-vdW-DF2, all of them were too strong. RPBE's error is mostly that of NH₃ and two alkanes, which it binds too weakly or not at all. In rev-vdW-DF2, 7 differences between them of over 0.2 eV (0.61 on average) were 25% off, and 100% had the right sign. So rev-vdW-DF2 missed our pass mark (0.2 eV and 25%, with differences under 50% off and 85% right in sign). Trends between faces are barely tested. No measured case had a halogen, a precursor or a large ligand, or was on Mo or a compound.", "In all 26 whole reactions that were checked against tabulated enthalpies (of metal halides, carbonyls and RuO₄), all four methods put the way from the gaseous precursor to the film too far uphill, by a mean 1.6 to 1.9 eV a molecule (47% to 57% of the mean size). Their spread doesn't show this error, and how it's shared among the steps is unknown.", "That check is of clean faces. Among spectators only two values were checked, water's binding among O on Ru and CO's barrier to burning among O on Rh (with 0.44 of a layer, against the measured 0.5), and the mean absolute error was 0.18 eV (20% of the mean size) in rev-vdW-DF2, 0.33 (37%) in r²SCAN+rVV10, 0.18 (21%) in optB88-vdW and 0.27 (30%) in RPBE. These are too few for a pass.", "A lower arrangement may exist. A fragment that is no step's reactant has seldom had such a start.", "Of 161 random states and tops on covered faces, a search twice as long from another seed found one lower by over 0.1 eV for 29 (18%), by 1.12 eV at most, and only a higher one for 25. It found one for 1 of the 2 that had none.", "In 14 random cases with no spin in the narrower cells, VASP's r²SCAN+rVV10 gave the saddles' heights over their two ends within 0.008 eV of this program's on average (1.0% of their mean size), and 0.04 eV at worst."], "search": "The learned potential PET-MAD relaxed 56 starts, and then 32 changes to the lowest. The starts brought the free molecule down onto the layer or into a hole in it, or took its poses from the clean face, so a lower form may lie behind a barrier. Another learned potential relaxed the lowest again. DFT relaxed 6 of the proposed structures.", "reaction": "MoF5(g) → MoF5*", "its_energy_eV": {"covered": {"rev-vdW-DF2": -2.61, "r²SCAN+rVV10": -3.2, "optB88-vdW": -2.74, "RPBE": -0.41, "range": "2.79 eV, 125% of their mean size (0.59 eV without RPBE)", "signs": "agree"}, "clean": {"rev-vdW-DF2": -4.0, "r²SCAN+rVV10": -4.52, "optB88-vdW": -4.08, "RPBE": -2.62}}, "rise_from_the_clean_face_eV": {"rev-vdW-DF2": 1.39, "r²SCAN+rVV10": 1.32, "optB88-vdW": 1.34, "RPBE": 2.2, "range": "0.88 eV, 56% of their mean size (0.07 eV without RPBE)", "signs": "agree"}, "entrance": "PET-MAD pressed the molecule through the layer onto the slab and lifted it off in several ways, and DFT relaxed only the highest point of the lowest one or two, with the height of its centre held and springs that keep its bonds from stretching far, which can raise it. A point whose layer then moved by over 0.8 Å is passed over, so the easiest way in may be lower. It lay 4.3 Å from the slab, and at -0.66 eV against the free molecule in rev-vdW-DF2. So no clear barrier over the gas was seen, but the potential may hide one further in.", "in_rev-vdW-DF2": {"bonded": "Mo to 4 Mo; F to 1 Mo (×4)", "bonded_on_the_clean_face": "Mo to 4 Mo; F to 1 Mo (×4)", "bonds_to_the_slab_Å": {"Mo1–Mo(s)": [2.64, 2.65, 2.9, 2.94], "F2–Mo(s)": [2.15], "F3–Mo(s)": [2.18], "F5–Mo(s)": [2.17], "F6–Mo(s)": [2.18]}, "own_bonds_Å": {"Mo1–F2": 2.04, "Mo1–F3": 2.03, "Mo1–F4": 1.94, "Mo1–F5": 2.02, "Mo1–F6": 2.04}, "bader_charge_e": -1.67, "bader_charges_e": {"Mo1": 1.7, "F2": -0.68, "F3": -0.68, "F4": -0.64, "F5": -0.68, "F6": -0.69}, "work_function_eV": {"the_layer_alone": 3.7, "with_it": 4.99}, "moment_of_the_cell_μB": 0.59, "wavenumbers_cm-1": "86 91 149 164 173 187 194 222 243 290 292 305 311 436 457 462 495 569", "to_the_nearest_spectators_Å": ["F6–H(l) 2.01", "F5–H(l) 2.03", "F5–H(l) 2.25"], "structure_Å": "Mo1 0.00 0.00 1.92; F2 1.73 -1.08 2.04; F3 -1.18 -1.64 2.06; F4 0.00 -0.02 3.86; F5 1.25 1.59 2.01; F6 -1.63 1.21 2.07; Mo(s) 1.68 -1.20 -0.11; Mo(s) 0.93 1.40 -0.12; Mo(s) -1.02 -1.36 -0.09; Mo(s) -1.77 1.20 -0.10; H(l) -3.34 0.25 2.53; H(l) 0.20 3.31 2.24; H(l) 3.48 1.88 1.99"}, "doubts": ["Some of these results are doubtful; see the notes after them."], "notes_on_the_results": {"doubts": ["In rev-vdW-DF2 4 of 5 starts of MoF5* on the clean face didn't stay as they were. The lowest of those became MoF4* + F*, 0.76 eV below the given state, which may be short-lived.", "On PET-MAD 55 of 64 starts of MoF5* on the clean face broke up, so it may split as it lands. Its state is only the lowest that stayed whole."]}, "run_times": ["a search for a fragment's layers with the learned potential PET-MAD (128 atoms): 2,259 s on 16 vCPUs (AMD EPYC).", "anneals by molecular dynamics, and relaxations with a learned potential, and not DFT (96 atoms): 105 s on one shared H100.", "relaxations with a learned potential, and not DFT, 2 runs (96 to 102 atoms): 1 s each on one shared H100.", "rev-vdW-DF2 relaxation of a slab in our DFT code, 11 runs (96 to 102 atoms): 73 to 713 s each on 16 vCPUs (AMD EPYC, Intel Xeon).", "rev-vdW-DF2 single point on a slab in our DFT code, with a search for lower electronic states, 4 runs (96 atoms): 22 to 374 s each on 16 vCPUs (AMD EPYC, Intel Xeon).", "a search for a fragment's poses with the learned potential PET-MAD (70 atoms): 391 s on 16 vCPUs (AMD EPYC).", "a search for a fragment's poses among spectators with the learned potential PET-MAD (102 atoms): 1,138 s on 16 vCPUs (Intel Xeon).", "r²SCAN+rVV10 single point on a slab in our DFT code, with a search for lower electronic states, 2 runs (96 atoms): 133 to 362 s each on 16 vCPUs (AMD EPYC, Intel Xeon).", "optB88-vdW single point on a slab in our DFT code, with a search for lower electronic states, 2 runs (96 atoms): 44 to 65 s each on 16 vCPUs (AMD EPYC).", "RPBE single point on a slab in our DFT code, with a search for lower electronic states, 2 runs (96 atoms): 36 to 137 s each on 16 vCPUs (AMD EPYC, Intel Xeon).", "rev-vdW-DF2 single point on a slab in our DFT code, with a search for lower electronic states, 2 runs (102 atoms): 466 to 566 s each on 32 vCPUs (Intel Xeon).", "rev-vdW-DF2 force constants of an adsorbate by finite differences in our DFT code (102 atoms): 889 s on 16 vCPUs (AMD EPYC).", "r²SCAN+rVV10 single point on a slab in our DFT code, with a search for lower electronic states, 2 runs (102 atoms): 219 to 299 s each on 32 vCPUs (AMD EPYC, Intel Xeon).", "optB88-vdW single point on a slab in our DFT code, with a search for lower electronic states, 2 runs (102 atoms): 147 to 185 s each on 32 vCPUs (AMD EPYC).", "RPBE single point on a slab in our DFT code, with a search for lower electronic states, 2 runs (102 atoms): 113 to 132 s each on 32 vCPUs (AMD EPYC).", "rev-vdW-DF2 relaxation with a molecule's height held in our DFT code, with the learned potential PET-MAD choosing the steps, 2 runs (102 atoms): 447 to 453 s each on 16 vCPUs (AMD EPYC, Intel Xeon)."]}